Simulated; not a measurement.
{"series": "Permittivity and gap: perovskite BaZrO₃ with 1 Zn for Zr in 8 formula units, made neutral, in the lowest arrangement found, stress-free", "what_changes": "what makes it neutral", "about": "These values are gathered from the members' own records, and the series may have further members that aren't given here. A pair of members is compared in the methods that have both. The methods disagree on it if two put it in opposite orders, each by more than any stated margin, and it's otherwise too close to tell if one is within that margin. Signs are counted likewise. A percentage is null where the mean size is within the margin. Agreement between methods doesn't show that they're right.", "quantities": [{"quantity": "1000 over the mean static permittivity", "methods_and_checks": ["DFT in VASP at 0 K, in small ordered cells, from structures that the learned potential PET-MAD proposed. Each functional has its own relaxations. A ferroelectric cell's permittivity is that of one frozen domain. So a dopant or strain that makes it more polar can lower it here, and yet raise it at room temperature, by bringing the Curie point nearer. No such permittivity has a check against measurements. Of the checks against measurements that bear on such cells, r²SCAN+rVV10 passed 2 and missed 1, as the members' records say. It missed the check of changes with doping and alloying. A doped cell is one arrangement in one shape of cell, either of which can decide the sign of a change."], "members": [{"member": "1 O vacancy", "note": "By formal charges, its ions' shifts give a polarisation in µC/cm² of 5 in r²SCAN+rVV10, 5.7 in PBEsol and 5.5 in the LDA. Its own record lists a doubt.", "r²SCAN+rVV10": 23.9, "PBEsol": 22.1, "LDA": 24.9}, {"member": "2 La for Ba", "note": "As the cell repeats, its added La and Zn atoms form endless rows of sites under 4 Å apart. By formal charges, its ions' shifts give a polarisation in µC/cm² of 6.4 in r²SCAN+rVV10, 7.9 in PBEsol and 7 in the LDA. Its own record lists a doubt.", "r²SCAN+rVV10": 23.6, "PBEsol": 22.5, "LDA": 24.8}, {"member": "2 Nb for Zr", "note": "As the cell repeats, its added Zn and Nb atoms form endless sheets of sites under 4 Å apart. Its own record lists a doubt.", "r²SCAN+rVV10": 14.2, "PBEsol": 12.3, "LDA": 15.7}, {"member": "2 Ta for Zr", "note": "As the cell repeats, its added Zn and Ta atoms form endless sheets of sites under 4 Å apart. Its own record lists a doubt.", "r²SCAN+rVV10": 18.7, "PBEsol": 15.7, "LDA": 18.4}], "agreement": {"margin": 0.4, "all methods": {"on_each_member's_sign": {"agree": 4, "disagree": 0}, "on_each_pair's_order": {"agree": 5, "disagree": 0, "too_close_to_tell": 1}}, "PBEsol against r²SCAN+rVV10": {"on_each_member's_sign": {"agree": 4, "disagree": 0}, "on_each_pair's_order": {"agree": 5, "disagree": 0, "too_close_to_tell": 1}, "mean_difference": -1.95, "mean_absolute_difference_as_percent_of_the_mean_size": 9.7, "mean_absolute_difference_in_changes_between_members_as_percent_of_their_mean_size": 17.1}, "LDA against r²SCAN+rVV10": {"on_each_member's_sign": {"agree": 4, "disagree": 0}, "on_each_pair's_order": {"agree": 5, "disagree": 0, "too_close_to_tell": 1}, "mean_difference": 0.85, "mean_absolute_difference_as_percent_of_the_mean_size": 5.0, "mean_absolute_difference_in_changes_between_members_as_percent_of_their_mean_size": 16.5}}}, {"quantity": "the permittivity between fields of ±1 MV/cm along the most polarisable axis", "methods_and_checks": ["DFT in VASP at 0 K, in small ordered cells, from structures that the learned potential PET-MAD proposed. Each functional has its own relaxations. For such cells it has no check against measurements. A doped cell is one arrangement in one shape of cell, either of which can decide the sign of a change."], "members": [{"member": "1 O vacancy", "note": "Its own record lists a doubt.", "r²SCAN+rVV10": 41.7, "PBEsol": 49.4, "LDA": 43.3}, {"member": "2 La for Ba", "note": "As the cell repeats, its added La and Zn atoms form endless rows of sites under 4 Å apart. Its own record lists a doubt.", "r²SCAN+rVV10": 47.7, "PBEsol": 47.1, "LDA": 44.6}, {"member": "2 Nb for Zr", "note": "As the cell repeats, its added Zn and Nb atoms form endless sheets of sites under 4 Å apart. Its own record lists a doubt.", "r²SCAN+rVV10": 67.9, "PBEsol": 77.7, "LDA": 63.3}, {"member": "2 Ta for Zr", "note": "As the cell repeats, its added Zn and Ta atoms form endless sheets of sites under 4 Å apart. Its own record lists a doubt.", "r²SCAN+rVV10": 54.3, "PBEsol": 64.1, "LDA": 56.2}], "agreement": {"margin": 1.9, "all methods": {"on_each_member's_sign": {"agree": 4, "disagree": 0}, "on_each_pair's_order": {"agree": 5, "disagree": 1}}, "PBEsol against r²SCAN+rVV10": {"on_each_member's_sign": {"agree": 4, "disagree": 0}, "on_each_pair's_order": {"agree": 5, "disagree": 1}, "mean_difference": 6.67, "mean_absolute_difference_as_percent_of_the_mean_size": 13.2, "mean_absolute_difference_in_changes_between_members_as_percent_of_their_mean_size": 39.1}, "LDA against r²SCAN+rVV10": {"on_each_member's_sign": {"agree": 4, "disagree": 0}, "on_each_pair's_order": {"agree": 5, "disagree": 0, "too_close_to_tell": 1}, "mean_difference": -1.05, "mean_absolute_difference_as_percent_of_the_mean_size": 5.3, "mean_absolute_difference_in_changes_between_members_as_percent_of_their_mean_size": 28.4}}}, {"quantity": "the gap, in eV", "methods_and_checks": ["DFT in VASP at 0 K, in small ordered cells, from structures that the learned potential PET-MAD proposed. Each functional has its own relaxations, but for the hybrids and any G₀W₀, which are on the r²SCAN+rVV10 structures. Of the checks against measurements that bear on such cells, HSE06 passed 1 and missed none, as the members' records say. A doped cell is one arrangement in one shape of cell, either of which can decide the sign of a change."], "members": [{"member": "1 O vacancy", "note": "Its own record lists a doubt.", "r²SCAN+rVV10": 2.59, "PBEsol": 2.33, "LDA": 2.29, "HSE06": 3.75, "dielectric-dependent hybrid": 4.1}, {"member": "2 La for Ba", "note": "As the cell repeats, its added La and Zn atoms form endless rows of sites under 4 Å apart. Its own record lists a doubt.", "r²SCAN+rVV10": 3.24, "PBEsol": 2.78, "LDA": 2.67, "HSE06": 4.44, "dielectric-dependent hybrid": 4.71}, {"member": "2 Nb for Zr", "note": "As the cell repeats, its added Zn and Nb atoms form endless sheets of sites under 4 Å apart. Its own record lists a doubt.", "r²SCAN+rVV10": 2.54, "PBEsol": 2.1, "LDA": 2.01, "HSE06": 3.69, "dielectric-dependent hybrid": 3.95}, {"member": "2 Ta for Zr", "note": "As the cell repeats, its added Zn and Ta atoms form endless sheets of sites under 4 Å apart. Its own record lists a doubt.", "r²SCAN+rVV10": 2.83, "PBEsol": 2.34, "LDA": 2.23, "HSE06": 3.98, "dielectric-dependent hybrid": 4.27}], "agreement": {"margin": 0.02, "all methods": {"on_each_member's_sign": {"agree": 4, "disagree": 0}, "on_each_pair's_order": {"agree": 5, "disagree": 1}}, "PBEsol against r²SCAN+rVV10": {"on_each_member's_sign": {"agree": 4, "disagree": 0}, "on_each_pair's_order": {"agree": 5, "disagree": 0, "too_close_to_tell": 1}, "mean_difference": -0.413, "mean_absolute_difference_as_percent_of_the_mean_size": 14.7, "mean_absolute_difference_in_changes_between_members_as_percent_of_their_mean_size": 30.3}, "LDA against r²SCAN+rVV10": {"on_each_member's_sign": {"agree": 4, "disagree": 0}, "on_each_pair's_order": {"agree": 5, "disagree": 1}, "mean_difference": -0.5, "mean_absolute_difference_as_percent_of_the_mean_size": 17.9, "mean_absolute_difference_in_changes_between_members_as_percent_of_their_mean_size": 40.2}, "HSE06 against r²SCAN+rVV10": {"on_each_member's_sign": {"agree": 4, "disagree": 0}, "on_each_pair's_order": {"agree": 6, "disagree": 0}, "mean_difference": 1.17, "mean_absolute_difference_as_percent_of_the_mean_size": 41.6, "mean_absolute_difference_in_changes_between_members_as_percent_of_their_mean_size": 6.8}, "dielectric-dependent hybrid against r²SCAN+rVV10": {"on_each_member's_sign": {"agree": 4, "disagree": 0}, "on_each_pair's_order": {"agree": 6, "disagree": 0}, "mean_difference": 1.46, "mean_absolute_difference_as_percent_of_the_mean_size": 52.1, "mean_absolute_difference_in_changes_between_members_as_percent_of_their_mean_size": 14.1}}}]}